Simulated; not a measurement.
{"formula": "Ti5Ta5Si6", "space_group": "Amm2", "property": "electric field gradients and quadrupole couplings", "method": {"name": "r²SCAN", "program": "dft", "known_error": "In our tests on 74 crystals, 83 quadrupole couplings of various elements lay typically 10% from the measured ones, and within 25% four times in five, though small ones can be far off."}, "notes": ["The gradients are for atoms at rest. Vzz is the tensor's principal value of largest size. A coupling is the size of eQVzz/h, for the isotope's tabulated quadrupole moment Q (Stone, IAEA, INDC(NDS)-0833, 2021). A site's number counts its element's sites in the structure's order.", "Spin–orbit coupling is left out, which can move the gradients at and beside Ta. In our tests it moved some heavy elements' by next to nothing, and Bi's in Bi₂Se₃ by over half."], "caution": "Some of these results are doubtful; see the notes after them.", "values": {"sites": {"Ti1": {"Vzz_1e21_V_per_m2": -2.64, "asymmetry": 0.66, "Vzz_axis": "along b (towards a neighbouring Si)", "isotope": "49Ti", "quadrupole_coupling_size_MHz": 15.8, "highest_NQR_line_MHz": 3.23}, "Ti2": {"Vzz_1e21_V_per_m2": -1.41, "asymmetry": 0.97, "Vzz_axis": "at 29° to its shortest bond (to Ti)", "isotope": "49Ti", "quadrupole_coupling_size_MHz": 8.44, "highest_NQR_line_MHz": 1.63}, "Ta1": {"Vzz_1e21_V_per_m2": -11.6, "asymmetry": 0.72, "isotope": "181Ta", "quadrupole_coupling_size_MHz": 892, "highest_NQR_line_MHz": 181}, "Ta2": {"Vzz_1e21_V_per_m2": 7.98, "asymmetry": 0.73, "isotope": "181Ta", "quadrupole_coupling_size_MHz": 612, "highest_NQR_line_MHz": 124}, "Ta3": {"Vzz_1e21_V_per_m2": -9.23, "asymmetry": 0.1, "isotope": "181Ta", "quadrupole_coupling_size_MHz": 708, "highest_NQR_line_MHz": 152}, "Si1": {"Vzz_1e21_V_per_m2": 4.36, "asymmetry": 0.93}, "Si2": {"Vzz_1e21_V_per_m2": -4.17, "asymmetry": 0.81}, "Si3": {"Vzz_1e21_V_per_m2": 3.32, "asymmetry": 0.66}, "Si4": {"Vzz_1e21_V_per_m2": 3.13, "asymmetry": 0.86}}}, "structure": {"cell": {"a": 5.064, "b": 13.168, "c": 7.365}, "sites": [["Ti", "2a", 0, 0, 0], ["Ti", "8f", 0.2487, 0.166, 0.2707], ["Ta", "2b", 0.5, 0, 0.5547], ["Ta", "4d", 0, 0.128, 0.6395], ["Ta", "4e", 0.5, 0.1228, 0.8917], ["Si", "2a", 0, 0, 0.3684], ["Si", "2b", 0.5, 0, 0.1724], ["Si", "4d", 0, 0.1964, 0.9673], ["Si", "4e", 0.5, 0.2014, 0.5695]], "relaxed_in": "r²SCAN", "starting_structure": "a calculated one from the Alexandria database"}, "ground_state": {"method": "r²SCAN", "program": "dft", "energy_above_hull_meV_per_atom": 34, "magnetic_order": "none"}, "notes_on_the_results": {"notes": ["At Ta1, Ta2, Ta3, Si1, Si2, Si3 and Si4, a coarser mesh of k-points may change the gradient by up to a quarter, or by 0.04 × 10²¹ V/m² where it is small.", "Where the asymmetry is near 1, Vzz's sign and axis say little."]}, "run_times": {"this_property": ["r²SCAN single point with electric field gradients, 2 runs (16 atoms): 16 s (384 k-points) and 30 s (800 k-points) on 16 vCPUs (AMD EPYC)."]}}